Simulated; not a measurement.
{"formula": "Rb3InBr4", "space_group": "I4/mmm", "property": "spin–orbit splittings at the band edges", "method": {"name": "r²SCAN with spin–orbit coupling", "program": "dft", "known_error": "In our tests on 11 semiconductors with no atom heavier than tellurium, r²SCAN's split-off energies were typically 5% under the measured ones (in Carrier and Wei, arXiv:cond-mat/0403409), while its gaps are usually too narrow, and its spin splittings have had only one test against measurement (Sakano et al., arXiv:1205.3005)."}, "notes": ["The bands, and so the gap, were made self-consistent with spin–orbit coupling, with no atom moved.", "The crystal has an inversion, which with time reversal keeps every level twofold, so no band's spins are split.", "Coordinates of k are in the reciprocal axes of the conventional cell.", "The remaining notes are on the crystal's structure and ground state.", "The gap of a halide in r²SCAN+rVV10 is typically 25 to 35% too narrow, by our tests."], "values": {"r²SCAN_gap_without_the_coupling_eV": 2.9, "r²SCAN_gap_with_the_coupling_eV": 2.81, "valence_top_at": "zone-boundary point k = (0.5, 0.5, 0.5)", "conduction_bottom_at": "zone-boundary point k = (0.5, 0.5, 0)", "valence_spin_splitting_meV": 0, "valence_spin_splitting_coefficient_α_eV_Å": 0, "conduction_spin_splitting_meV": 0, "conduction_spin_splitting_coefficient_α_eV_Å": 0}, "structure": {"cell": {"a": 6.769, "c": 13.536}, "sites": [["Rb", "2a", 0, 0, 0], ["Rb", "4d", 0, 0.5, 0.25], ["In", "2b", 0, 0, 0.5], ["Br", "4c", 0, 0.5, 0], ["Br", "4e", 0, 0, 0.2555]], "relaxed_in": "r²SCAN+rVV10", "starting_structure": "a calculated one from the Alexandria database"}, "ground_state": {"method": "r²SCAN+rVV10", "program": "dft", "energy_above_hull_meV_per_atom": 28, "magnetic_order": "none"}, "notes_on_the_results": {"notes": ["Without the coupling, neither edge is a threefold level that lies clear of the other bands, so no split-off energy is given."]}, "run_times": {"this_property": ["r²SCAN single point, 2 runs (8 atoms): 4 s (32 k-points) and 6 s (147 k-points) on 4 vCPUs (AMD EPYC).", "r²SCAN single point with band energies, 2 runs (8 atoms, 32 k-points): 14 s (bands at 18 k-points) and 20 s (bands at 41 k-points) on 4 vCPUs (Intel Xeon).", "r²SCAN+SOC single point with band energies (8 atoms, 32 k-points, with a search for the band edges over many further k-points): 17 s on 16 vCPUs (AMD EPYC).", "Together these used 7.5 vCPU-minutes."]}}